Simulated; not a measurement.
{"formula": "MgSnO3", "space_group": "R3c", "property": "point defect", "of": {"defect": "N on O's site"}, "method": {"name": "r²SCAN supercell at one k-point, searched from several starting structures in PBEsol, relaxed in VASP, given its energies by single points in our DFT code, corrected for its size, and set against HSE06's band edges", "program": "VASP 6.6.1 for the supercells' structures, with our DFT code for their energies, our DFT code for the band edges and the permittivity, and pydefect 0.10.1 for the correction", "known_error": "Twenty-four acceptors' levels were 0.26 eV from measured ones on average, and mostly too deep; formation energies were 0.5 eV off for Schottky and Frenkel pairs, nearly all in halides, and a like calculation of neutral oxygen vacancies was 0.8 eV off. All those tests but the oxygen vacancies' had VASP's energies for the supercells, and not our DFT code's. The cells weren't relaxed again in our DFT code, which would usually change the energies only slightly. A capture's relaxation and emission peak are more sensitive to that."}, "notes": ["Charges from +3 to −1 were calculated, in a supercell of 80 atoms whose images lie 10.5 Å apart. There, at one mean-value k-point, away from Γ, VASP relaxed 13 defect structures with PBEsol, and then, with r²SCAN, the best at each charge that the defect held. A relaxation stops, often at its first step in the second functional, once it is predicted to gain under 4 meV more in the first or 8 meV in the second, and that gain is counted. One that runs out of steps may have up to 50 meV left. The size correction (after Kumagai and Oba) uses a static permittivity of 9.7 to 12.4 by axis.", "The remaining notes are on the crystal's structure and ground state.", "The gap in r²SCAN is typically 20 to 30% too narrow, by our tests."], "caution": "Some of these results are doubtful; see the notes after them.", "structure": {"cell": {"a": 5.238, "c": 14.04}, "sites": [["Mg", "6a", 0, 0, 0], ["Sn", "6a", 0, 0, 0.2091], ["O", "18b", 0.0355, 0.3635, 0.2741]], "relaxed_in": "r²SCAN", "starting_structure": "a calculated one from the Alexandria database"}, "values": {"host_band_gap_eV": 4.14, "stable_charges": null, "transition_levels": [{"charges": "+3/+2", "above_valence_band_eV": null, "below_conduction_band_eV": null}, {"charges": "+2/+1", "above_valence_band_eV": null, "below_conduction_band_eV": null}, {"charges": "+1/0", "above_valence_band_eV": null, "below_conduction_band_eV": null}, {"charges": "0/-1", "above_valence_band_eV": 2.82, "below_conduction_band_eV": 1.33}], "formation_energy_with_fermi_level_at_valence_band_top_eV": {"+3": null, "+2": 0.37, "+1": null, "0": 3.4, "-1": 6.21}, "formation_energy_with_fermi_level_in_mid_gap_eV": null, "growth_for_these_energies": {"favours_the_defect": "most", "chemical_potentials_from_elements_at_0_K_eV": {"N": -1.03, "O": -2.8}, "in_equilibrium_with": ["the phases into which the crystal would decompose, in its place", "N₂ gas at 1000 K and 1 bar", "elemental Sn", "solid Mg₂SnO₄ from Alexandria"]}, "unpaired_electrons": {"+3": null, "+2": 1, "+1": 0, "0": 1, "-1": 0}, "capture_of_a_carrier": {"charge_before": -1, "captures": "hole", "zero_phonon_line_eV": 2.82, "relaxation_energy_eV": 1.05, "mean_phonon_energy_meV": 55, "huang_rhys_factor": 19.2, "classical_barrier_to_nonradiative_capture_eV": 0.74, "emission_peak_if_radiative_eV": 1.77, "emission_width_at_300_K_eV": 0.64}}, "ground_state": {"method": "r²SCAN", "program": "our DFT code", "energy_above_hull_meV_per_atom": 6, "magnetic_order": "none"}, "notes_on_the_results": {"notes": ["Aligned by the mean electrostatic potential, HSE06's valence-band top lies 0.81 eV below r²SCAN's, and its conduction-band bottom 0.13 eV above r²SCAN's, whose gap is 3.20 eV with the supercell's settings. These values leave out spin–orbit coupling, which hardly changes the ground state's gap. Unless it is said below, a deep level stays put while those edges move, so its depth changes by that edge's shift.", "The formation energies and levels are from single points in our DFT code with r²SCAN, at the same k-point, on the structures that VASP relaxed: the perfect cell's and the defect's at charges of +3, +2, +1, 0 and −1. The elements' energies are our DFT code's too, as the chemical potentials are. The structures, the spins, the orbitals that decide which states count and the relaxation that follows a capture are VASP's. So are r²SCAN's own gap and band edges above, and the energy by which the perfect crystal traps a carrier, which therefore compares only roughly with the energies here.", "At a charge of −1, it has 2 Sn at 2.00 to 2.06 Å and 2 Mg at 2.02 to 2.13 Å, where O had 2 Sn at 2.03 to 2.13 Å and 2 Mg at 2.04 to 2.18 Å. At a charge of 0, with one unpaired electron and 78% of the atoms' spin on one N, it has 2 Mg at 2.05 to 2.39 Å and 2 Sn at 2.07 to 2.13 Å, where O had 2 Sn at 2.03 to 2.13 Å and 2 Mg at 2.04 to 2.18 Å. At a charge of +2, with one unpaired electron and 64% of the atoms' spin on one N, it has 1 O at 1.38 Å, 1 Mg at 2.15 Å and 1 Sn at 2.19 Å, where O had 2 Sn at 2.03 to 2.13 Å and 2 Mg at 2.04 to 2.18 Å (of which 1 Mg is now 3.22 Å away and 1 Sn is now 2.34 Å away), and lies 1.0 Å off the site, and one O atom has moved 0.8 Å towards the defect's site. At a charge of +3, it has 2 O at 1.47 Å, where O had 2 Sn at 2.03 to 2.13 Å and 2 Mg at 2.04 to 2.18 Å (of which 2 Mg are now 2.24 to 3.48 Å away and 2 Sn are now 2.26 to 2.48 Å away), and lies 1.2 Å off the site, and one O atom has moved 0.8 Å towards the defect's site.", "These energies put the crystal 6 meV per atom above its competing phases of other formulas, which is within the functional's error, so it is taken as level with them, which narrows the chemical potentials' range or fixes them.", "At a charge of −1 the defect can capture a hole from the valence-band top, which frees 2.82 eV. The atoms then move, by 2.1 amu^½ Å in mass-weighted distance, and give 1.05 eV to phonons, so the emission peaks at 1.77 eV. Of that relaxation, 0.34 eV is the correction for the cell's size, mostly for the ions' polarisation beyond it. The motion and its forces are only those within the cell. By the forces that set off that motion, the phonons' mean energy is 55 meV, and so the Huang–Rhys factor is 19. That makes the band 0.56 eV wide at half its height in the cold, and 0.64 eV at 300 K. The two states' parabolas cross 0.74 eV up, which is the classical barrier to capture without light. Any error in HSE06's gap passes into these energies. Stiff modes rule the phonons' mean energy, so the Huang–Rhys factor is a lower bound. The hole is taken from its band's edge, though by this method it first traps itself in this crystal, by 0.67 eV, which would lower the zero-phonon line by as much. In our tests in GaN, this method's emission peaks were 0.15 to 0.9 eV too low.", "The closed shell at a charge of +1 came out unstable beside a stable open one, from whose structure it wasn't started. So a lower form or spin of it may have been missed, and its energy and levels aren't settled. That charge may be the lowest in mid-gap, so the energy there isn't settled.", "These numbers aren't settled, and are only for information. With the Fermi level at the valence-band top, the formation energy came out at 2.03 eV at a charge of +1. Counted from the valence-band top, the runs put the level (+2/0) at 1.51 eV.", "N₂ and O₂ are taken as no richer than at 1000 K and 1 bar, and all else is at 0 K. With the Fermi level near enough to the valence-band top its energy is below zero, so it would form until it had pushed the Fermi level back.", "The size correction reaches 1.5 eV, so the energy at a charge of +3 is less sure. Its structure at a charge of +1 isn't described here, and may differ by bonds that are broken or made. Only the nearest neighbours are listed, so longer bonds may be left out. HSE06 often makes so wide a gap too narrow, by a few tenths of an eV or, in the widest, by over 2 eV, so levels may lie further from one edge or both than is given, and one just inside the true gap may be missed. The edges' error also passes into the formation energies of charged states, and of those with a shallow or localised carrier.", "With two or more holes, this defect may have a lower structure than the search found, since the atoms around it can then bond or move in more ways than were tried. So the values that this is likeliest to change aren't given, and the others are for the structures that were found."]}, "run_times": {"this_property": ["Our DFT code, r²SCAN single point, 7 runs: from 7 s (10 atoms, 108 k-points) to 51 s (80 atoms, 1 k-point, spin-polarised, charged cell) on 4 vCPUs, summing to 3.1 min.", "Our DFT code, HSE06 single point with band energies (10 atoms, 4×4×4 k-mesh, bands at 2 k-points): 19 s on 16 vCPUs (AMD EPYC).", "Our DFT code, r²SCAN single point with band energies (10 atoms, 196 k-points, bands at 4 k-points): 9 s on 4 vCPUs (AMD EPYC).", "Our DFT code, r²SCAN DFPT Γ-point phonons, permittivity and Born charges with their ground state (10 atoms, 108 k-points, further k-points of its own for the field's response): 22 s on 16 vCPUs (AMD EPYC).", "pydefect, finite-size charge corrections, 15 runs: 2 to 3 s each on 4 vCPUs, summing to 35 s.", "Its runs, timed or not, include those on the perfect crystal, and any on an element, but not those behind its hull of competing phases."]}}